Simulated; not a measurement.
{"film": "amorphous In–Ga–Zn oxide (In:Ga:Zn = 3:1:2)", "defect": "two H in an oxygen vacancy", "method": "Plane-wave PAW DFT in VASP 6.6.1, with the potentials In_d, Ga_d_GW, Zn, O and H, at 450 eV, in a periodic amorphous cell of about 72 metal atoms, made self-consistent at the one k-point (¼, ¼, ¼). Each run begins with a rough one in PBEsol, which in a charged cell gives a BRMIX warning, as it starts from neutral atoms. Every run is a single point at a structure that r²SCAN relaxed in our DFT code, in a cell that a learned potential had quenched. A defect's structure is a minimum from a search about one site. It needn't be the lowest there, nor its charge the stable one. The cell has one defect for about 100 O, and a uniform background cancels any charge. Its O are matched to the perfect film's by the least movement, which also names any vacant site, and a distance from the defect is from the nearest of that site and its H. r²SCAN and LAK are meta-GGAs, and HSE06 is a screened hybrid. A quadrupole coupling, as NMR sees it, is C_Q = eQV_zz/h, where V_zz is the largest principal value in size of the electric field gradient at the nucleus, with the atoms at rest and no spin. η is that tensor's asymmetry, from 0 to 1, and near 1 the sign of C_Q means little. Q is 2.85783 for ²H, −25.58 for ¹⁷O, 772 for ¹¹⁵In, 107 for ⁷¹Ga and 122 for ⁶⁷Zn, in mb (Pyykkö, Mol. Phys. 116, 1328, 2018), the last good to 8%. The cores are frozen, so their polarisation is left out. The atoms described are any H, any hydroxyl's O, the nearest metal to any H on metal and, where electrons are trapped, the nearby metal or pair of metals whose spheres gain most s electrons in r²SCAN. Beside an H, those must also match the metals that hold the electrons in our DFT code. If that leaves no O or no metal, the most changed one is added, which is that within 4 Å whose 1s level the defect moves most, up or down. In, Ga and Zn count as bonded to O within 2.65, 2.35 and 2.5 Å, and to H within 2.45, 2.2 and 2.25, and H to O within 1.3.", "film's_making": "The film is modelled by 7 cubic, periodic and stoichiometric cells of 168 atoms, with no surface and no hydrogen of their own. A learned potential cooled each from a melt, at 10 K/ps from 1,900 to 700 K, at no pressure. 1 more of this film's cells was dropped for beginning to crystallise. r²SCAN relaxed the cells to zero pressure, though a cube keeps a shear stress of about 1 GPa, and aged them: it put a vacancy (neutral, and +2) or a proton at each O, or a hydride beside each metal atom, relaxed, undid that and relaxed again, and kept any form that was over 0.04 eV lower with no O–O or metal–metal bond. A wider search can still find lower ones. A sputtered or ALD film isn't made so, and its structure may differ.", "known_errors": "Against PySCF's r²SCAN with all electrons in 11 small molecules, the gradients at In, Ga and Zn were on average 10 to 12% too small with the usual potentials, and 2 to 4% with semicore ones, which free the next s and p shells. With either they were about 4% too small at O, and 3% too large at H. In four cells of amorphous InGaZnO₄, semicore potentials raised In's by 10%, Ga's by 9% and Zn's by 4%. No value here is corrected for that. In five defects' cells with the usual potentials, a cutoff of 600 eV or four k-points moved an element's in r²SCAN by under 1% on average. No larger cell was tried, and no second code has repeated a film.", "lab_check": "Against seven measured couplings of Zn, Ga and O in crystalline oxides and hydroxides, r²SCAN's median miss was 20%, which misses our bar of 15%, LAK's 20% and HSE06's 18%. r²SCAN's were 20 to 26% too small at three Ga, 43% at the one Zn, and up to 17% too large at three O. With semicore potentials, which we tried afterwards, its median miss was 18%. We found none at In or H, or in a film.", "series": "Quadrupole couplings: pairs of H in oxygen vacancies in amorphous In–Ga–Zn oxide (In:Ga:Zn = 3:1:2)", "cell": {"name": "cell 3, site 135", "atoms_with_no_defect": "In36 Ga12 Zn24 O96", "side_Å": 13.04, "film's_density_g/cm³": 6.19}, "charge": "0", "hydrogen_is": "two H on metals", "metals_about_the_vacant_site_in_the_perfect_film": "In2Ga", "atoms_within_4_Å_of_the_defect_or_described_below,_by_their_numbers_in_this_cell,_xyz_in_Å": "the vacant site: 0.14 0.26 -0.29; H 167: 0.00 0.00 0.00; H 168: 2.17 0.96 -0.88; Ga 45: 0.64 -1.45 0.08; In 27: 3.75 1.90 -1.29; In 14: 1.10 1.93 0.56; In 12: -1.42 1.24 -1.86; O 124: -0.08 2.61 -1.06; O 123: 2.49 -1.43 -0.01; O 139: 2.50 3.37 -0.06; O 142: -2.45 0.90 0.03; O 164: 4.56 0.61 0.38; O 102: 0.47 -2.00 1.83; O 135: -0.06 -2.61 -1.20; Ga 36: 3.42 -0.47 1.29; O 106: 2.06 0.60 2.12; O 165: 2.92 3.16 -2.82; O 79: -1.67 -0.70 -2.54; Zn 70: 0.66 -0.52 3.09; Ga 40: -1.90 -2.21 -1.49; Zn 65: -2.51 0.82 1.99; O 131: -0.90 0.76 3.14; In 30: 1.40 4.14 -1.77; O 114: 5.28 0.71 -2.26; O 136: 0.12 3.41 1.75; O 72: -3.11 -2.16 -0.18; O 149: 5.45 3.06 -0.63", "nuclei": [{"nucleus": "²H of atom 167", "is": "an H on metal", "neighbours_(and_how_many_O_each_metal_has)": "Ga at 1.59 Å (3 O), In at 2.29 Å (4 O); nearest O at 2.61 and 2.75 Å", "C_Q_MHz": {"r²SCAN": 0.072, "LAK": 0.075, "HSE06": 0.072}, "η": {"r²SCAN": 0.18, "LAK": 0.19, "HSE06": 0.19}}, {"nucleus": "²H of atom 168", "is": "an H on metal", "neighbours_(and_how_many_O_each_metal_has)": "In at 1.88 Å (5 O), In at 2.05 Å (4 O); nearest O at 2.56 and 2.57 Å", "C_Q_MHz": {"r²SCAN": 0.036, "LAK": 0.038, "HSE06": 0.038}, "η": {"r²SCAN": 0.61, "LAK": 0.58, "HSE06": 0.61}}, {"nucleus": "¹⁷O of atom 139", "is": "the most changed O within 4 Å", "neighbours_(and_how_many_O_each_metal_has)": "Zn at 1.90 Å (4 O), In at 2.11 Å (4 O), In at 2.17 Å (6 O), In at 2.29 Å (5 O)", "from_the_defect_Å": 2.57, "in_the_perfect_film": "Zn at 1.98 Å (4 O), In at 2.13 Å (5 O), In at 2.19 Å (5 O), In at 2.23 Å (6 O)", "moved_from_there_Å": 0.25, "in_the_perfect_film_in_r²SCAN": {"C_Q_MHz": -1.92, "η": 0.6}, "C_Q_MHz": {"r²SCAN": 1.62, "LAK": 1.5, "HSE06": 1.69}, "η": {"r²SCAN": 0.59, "LAK": 0.56, "HSE06": 0.54}}, {"nucleus": "⁷¹Ga of atom 45", "is": "the nearest metal to an H on metal", "neighbours": "O at 1.84, 1.85 and 1.87 Å; H at 1.59 Å; nearest metal Ga at 3.08 Å", "from_the_defect_Å": 1.59, "in_the_perfect_film": "O at 1.80, 1.85, 1.85 and 1.86 Å; nearest metal Ga at 3.10 Å", "moved_from_there_Å": 0.13, "in_the_perfect_film_in_r²SCAN": {"C_Q_MHz": -10.9, "η": 0.64}, "C_Q_MHz": {"r²SCAN": -12.0, "LAK": -11.7, "HSE06": -11.8}, "η": {"r²SCAN": 0.88, "LAK": 0.9, "HSE06": 0.92}}, {"nucleus": "¹¹⁵In of atom 27", "is": "the nearest metal to an H on metal", "neighbours": "O at 2.14, 2.16, 2.17, 2.26 and 2.29 Å; H at 1.88 Å; nearest metal Zn at 3.18 Å", "from_the_defect_Å": 1.88, "in_the_perfect_film": "O at 2.09, 2.09, 2.15, 2.15 and 2.19 Å; nearest metal Zn at 3.11 Å", "moved_from_there_Å": 0.15, "in_the_perfect_film_in_r²SCAN": {"C_Q_MHz": 222, "η": 0.92}, "C_Q_MHz": {"r²SCAN": 163, "LAK": 162, "HSE06": 173}, "η": {"r²SCAN": 0.64, "LAK": 0.65, "HSE06": 0.6}}], "other_atoms_within_4_Å": {"columns": "the atom (and its neighbours), its distance from the defect in Å, C_Q in MHz in the perfect film in r²SCAN, the same here in r²SCAN, LAK and HSE06, and η here in r²SCAN", "rows": ["In 14 (4 O and 2 H, was 5 O) 2.05 -228 99 101 108 0.33", "In 12 (5 O, was 6 O) 2.42 208 -193 -193 -203 0.14", "O 124 (In3Zn) 2.48 2.50 3.95 3.66 4.18 0.44", "O 123 (InGa2) 2.56 4.63 5.42 5.06 5.63 0.23", "O 142 (In2Zn, was In3Zn) 2.61 3.04 4.84 4.48 5.05 0.21", "O 164 (In2Ga) 2.72 4.42 2.88 2.65 3.06 0.86", "O 102 (InGaZn) 2.75 5.18 4.84 4.44 5.05 0.10", "O 135 (Ga3) 2.87 6.15 6.11 5.70 6.33 0.32", "Ga 36 (4 O) 2.88 -9.2 12.8 12.8 13.3 0.25", "O 106 (InGaZn2) 3.01 -2.25 -2.17 -2.14 -2.26 0.80", "O 165 (In2Zn) 3.02 5.53 5.26 4.76 5.57 0.33", "O 79 (In2Ga) 3.05 5.05 5.12 4.67 5.38 0.44", "Zn 70 (4 O) 3.20 21.0 19.8 20.1 20.2 0.62", "Ga 40 (4 O) 3.27 -16.2 -17.4 -17.5 -18.2 0.39", "Zn 65 (4 O) 3.30 16.3 12.9 13.2 13.5 0.76", "O 131 (GaZn3) 3.35 0.74 0.67 0.70 0.68 0.72", "In 30 (6 O) 3.39 203 269 266 284 0.69", "O 114 (InGaZn2) 3.41 2.45 2.21 1.95 2.34 0.61", "O 136 (InZn3) 3.76 -2.54 2.40 2.28 2.49 0.90", "O 72 (In2Ga) 3.79 5.23 -5.23 -4.89 -5.47 0.97", "O 149 (In3Zn) 3.90 -2.81 -2.93 2.72 -3.15 0.96"]}, "run_times": ["r²SCAN ground state, with core levels and field gradients, in VASP, 2 runs (168 to 169 atoms): 530 to 833 s each on 16 vCPUs (Intel Xeon).", "LAK ground state, with core levels and field gradients, in VASP (169 atoms): 887 s on 16 vCPUs (Intel Xeon).", "HSE06 ground state, with core levels and field gradients, in VASP (169 atoms): 3,289 s on 16 vCPUs (Intel Xeon)."]}